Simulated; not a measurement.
{"formula": "Zr2MnIr3Si4", "space_group": "P-4m2", "property": "Bader charges", "method": {"name": "r²SCAN, with Bader's analysis of the density", "program": "our DFT code", "known_error": "In our tests on over 100 crystals, our DFT code's and VASP's mean charges of an element differed by 0.01 e in the median, and by about 0.3 e at most, in perchlorates, where our DFT code's match a calculation with all the electrons."}, "notes": ["Sites are numbered by element in the order of the structure's list, and are given only where an element's atoms differ by 0.05 e or more.", "A Bader charge is not an oxidation state: in a salt it's usually smaller, and in an alloy it also counts how the atoms share the space.", "Our own script averages the atoms' charges, and gives any maximum of the density on a bond between two like atoms of a non-metal or metalloid to those atoms.", "Electrons between the atoms, as in an electride, count as an atom's unless the density has a maximum there.", "The values leave out spin–orbit coupling.", "The remaining notes are on the crystal's structure and ground state.", "r²SCAN can give a metal moments that are too large, or that the real one lacks, and can choose the wrong order."], "caution": "The crystal's structure or ground state is in some doubt; see the notes after the results.", "structure": {"cell": {"a": 3.861, "c": 10.484}, "sites": [["Zr", "2g", 0, 0.5, 0.234], ["Mn", "1a", 0, 0, 0], ["Ir", "1b", 0.5, 0.5, 0], ["Ir", "2g", 0, 0.5, 0.6345], ["Si", "1c", 0.5, 0.5, 0.5], ["Si", "1d", 0, 0, 0.5], ["Si", "2g", 0, 0.5, 0.8575]], "relaxed_in": "r²SCAN", "starting_structure": "a calculated one from the Alexandria database"}, "values": {"mean_charges_e": {"Zr": 1.75, "Mn": 0.49, "Ir": -2.5, "Si": 0.88}, "charges_of_unlike_sites_e": {"Ir1": -1.89, "Ir2": -2.81, "Si1": 1.51, "Si2": 1.54, "Si3": 0.23}, "mean_basin_volumes_Å3": {"Zr": 14.0, "Mn": 11.3, "Ir": 24.4, "Si": 10.9}}, "ground_state": {"method": "r²SCAN", "program": "our DFT code", "energy_above_hull_meV_per_atom": 54, "magnetic_order": "antiferromagnetic"}, "notes_on_the_results": {"notes": ["The remaining notes are on the crystal's structure and ground state.", "In its magnetic order, a distortion strains the crystal by up to 0.4% and shifts atoms by up to 0.01 Å, which is averaged out in the structure that is given."]}, "run_times": {"this_property": ["Our DFT code, r²SCAN single point with Bader charges (20 atoms, 300 k-points, spin-polarised): 75 s on 16 vCPUs (Intel Xeon)."]}}